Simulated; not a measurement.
{"material": "amorphous Sc₀.₈Mg₀.₂O₁.₄ on GaN", "family": "amorphous insulators on GaN and silicon carbide", "design": {"channel": "GaN", "host": "Sc", "guest": "Mg", "share": 0.2, "nitrogen": 0}, "what": "one cell of amorphous Sc₀.₈Mg₀.₂O₁.₄", "formula": "Mg9Sc36O63", "method": "Quenched from the melt with the learned potential PET-MAD, which also gave the vibrations, and relaxed with its cell in r²SCAN (our DFT code). The gap with vibrations is from one snapshot, so its difference from the gap at rest is noisy. A gap is at Γ. It passes over one filled level for every 20 anions, and up to as many empty ones that are spread over fewer than ten atoms. Our DFT code is version 0.2.0, and VASP is version 6.6.1, in our patched build r10. PET-MAD gives forces in two ways, as the gradient of its energy and by a quicker direct prediction, which needn't agree with it. This cell was quenched with the gradient, and the glasses in the method's own check against measurements with the direct forces. The optical permittivity is from r²SCAN in VASP.", "check_against_measurements": {"summary": "Barriers for holes were compared with 18 photoemission values from three groups, mostly of simple oxides on GaN. A change of insulator within one group's values was 0.63 eV off, against 1.03 eV for predicting no change, but among the metal oxides alone it was hardly better than predicting no change. Barriers for electrons failed the same check (1.6 eV off, no better than no change), and oxynitrides, the interface's own dipole and the other properties are unchecked.", "properties": {"barrier for holes": {"bar": "missed, with an error in a change of 0.63 eV, where 0.5 was allowed and predicting no change gives 1.03", "least_change_taken_as_resolved": "0.65 eV"}}, "failed": {"barrier for electrons": "an error in a change of 1.63 eV, against a bar of 0.50 and 1.60 for predicting no change"}}, "known_limit": "Against 12 measured cases on GaN and SiC, ten of this method's conduction edges were within about 0.8 eV, as often high as low. MgO's was about 3 eV too low, and that of an oxide of Al and Ti 1.5 eV too high. So a change in the barrier for electrons between insulators was no better than predicting none.", "caveats": ["By our own rule, a cell is partly crystallised if its cations' strongest Bragg peak is over half a perfect crystal's. Glassy ones have 0.15 to 0.4 of it, and some lie between.", "The hybrid's gaps of these glasses can miss those of real films by about 2 eV either way. Silica's is 9.9 eV against a measured 8.9 (Afanas'ev and Stesmans, 2000), and MgO's barriers on GaN are 2.3 eV for holes and 0.1 for electrons, against a measured 1.2 and 2.8 (Supardan and colleagues, 2019)."], "quench_ps": 14.1, "partly_crystallised": false, "density_g_cm3": 3.541, "optical_permittivity_zz": 3.936, "gap_ev": {"r2scan": 4.273, "hse06": 5.413, "dielectric_dependent_pbe0": 6.203, "dielectric_dependent_pbe0_with_vibrations": 5.901}, "cations": {"Mg": {"anions_around": 4.667, "median_bond_angstrom": 2.032}, "Sc": {"anions_around": 5.833, "median_bond_angstrom": 2.109}}, "largest_force_left_ev_angstrom": 0.043, "structure_from_learned_potential": {"lattice_angstrom": [[11.02, 0.0, 0.0], [0.0, 11.02, 0.0], [0.0, 0.0, 11.02]], "sites_fractional": [["Sc", 0.4629, 0.9395, 0.5451], ["Mg", 0.3679, 0.1958, 0.4823], ["Sc", 0.6518, 0.1496, 0.3677], ["O", 0.9989, 0.8802, 0.9153], ["Sc", 0.0311, 0.1143, 0.6529], ["O", 0.6105, 0.9877, 0.6446], ["Mg", 0.6315, 0.4203, 0.4213], ["Sc", 0.4499, 0.3003, 0.9505], ["O", 0.7034, 0.1924, 0.7486], ["O", 0.2383, 0.8388, 0.0193], ["O", 0.5677, 0.7937, 0.4862], ["Sc", 0.5409, 0.0975, 0.7888], ["O", 0.9138, 0.1786, 0.5314], ["O", 0.6804, 0.4878, 0.6157], ["O", 0.747, 0.002, 0.4371], ["O", 0.9194, 0.6718, 0.8774], ["Sc", 0.2641, 0.7067, 0.6856], ["O", 0.6812, 0.2632, 0.5144], ["Mg", 0.53, 0.8127, 0.8269], ["Sc", 0.8693, 0.3624, 0.5063], ["Mg", 0.3548, 0.545, 0.4766], ["Sc", 0.9241, 0.3401, 0.2287], ["O", 0.3618, 0.3676, 0.5422], ["O", 0.1011, 0.7873, 0.64], ["Sc", 0.7622, 0.097, 0.6048], ["O", 0.1563, 0.0418, 0.7809], ["O", 0.3694, 0.0856, 0.6311], ["Sc", 0.357, 0.4379, 0.7208], ["Sc", 0.0532, 0.1403, 0.3867], ["O", 0.4882, 0.8373, 0.2285], ["O", 0.4155, 0.4791, 0.8992], ["O", 0.8664, 0.7104, 0.6205], ["O", 0.4773, 0.7305, 0.9729], ["O", 0.3531, 0.864, 0.7659], ["O", 0.8522, 0.4134, 0.8281], ["Sc", 0.4194, 0.4355, 0.2241], ["O", 0.7784, 0.9049, 0.1344], ["Sc", 0.1341, 0.8438, 0.4317], ["O", 0.0129, 0.3418, 0.3994], ["Sc", 0.0068, 0.0622, 0.9247], ["Sc", 0.8727, 0.6189, 0.2913], ["O", 0.7901, 0.6361, 0.124], ["O", 0.6532, 0.7384, 0.7108], ["O", 0.3071, 0.3346, 0.0908], ["O", 0.0188, 0.7543, 0.126], ["Sc", 0.8718, 0.5106, 0.9951], ["Sc", 0.2313, 0.4692, 0.9652], ["O", 0.2659, 0.495, 0.3288], ["O", 0.0212, 0.9562, 0.3108], ["O", 0.526, 0.565, 0.417], ["O", 0.9557, 0.468, 0.6265], ["Sc", 0.5529, 0.5693, 0.9968], ["Sc", 0.176, 0.3766, 0.4805], ["O", 0.7673, 0.7576, 0.3655], ["O", 0.2798, 0.0325, 0.211], ["O", 0.1364, 0.2614, 0.6248], ["O", 0.5895, 0.9627, 0.9003], ["O", 0.5403, 0.3188, 0.3044], ["O", 0.0312, 0.6797, 0.3931], ["O", 0.8408, 0.0961, 0.9848], ["Sc", 0.2782, 0.9772, 0.9073], ["Sc", 0.4478, 0.0059, 0.2473], ["O", 0.8138, 0.3515, 0.0681], ["O", 0.4846, 0.6037, 0.1822], ["Sc", 0.9538, 0.8176, 0.7433], ["Sc", 0.1121, 0.7077, 0.9639], ["Sc", 0.3706, 0.739, 0.1166], ["O", 0.2205, 0.7875, 0.2716], ["O", 0.5921, 0.0993, 0.1869], ["O", 0.4748, 0.2947, 0.7578], ["O", 0.5398, 0.4011, 0.0807], ["O", 0.4793, 0.0682, 0.4129], ["O", 0.7983, 0.4702, 0.3683], ["Mg", 0.2749, 0.1923, 0.7465], ["Sc", 0.7386, 0.8381, 0.5553], ["Sc", 0.5872, 0.7121, 0.3132], ["Sc", 0.8627, 0.7813, 0.0386], ["O", 0.3792, 0.1266, 0.8959], ["O", 0.4136, 0.6016, 0.6509], ["O", 0.9693, 0.2058, 0.8097], ["Sc", 0.1348, 0.913, 0.1628], ["O", 0.6185, 0.2077, 0.9696], ["O", 0.051, 0.4653, 0.9473], ["O", 0.2082, 0.6233, 0.8345], ["O", 0.878, 0.9671, 0.6707], ["O", 0.1186, 0.0178, 0.5197], ["Sc", 0.6566, 0.2818, 0.1444], ["Mg", 0.2362, 0.956, 0.6433], ["Mg", 0.8393, 0.918, 0.302], ["Sc", 0.1409, 0.6122, 0.2497], ["O", 0.7818, 0.2318, 0.2779], ["O", 0.1479, 0.068, 0.0309], ["O", 0.6999, 0.5646, 0.9019], ["O", 0.2283, 0.3499, 0.8207], ["O", 0.2312, 0.6084, 0.0866], ["O", 0.3036, 0.8389, 0.522], ["Sc", 0.5729, 0.6343, 0.5888], ["Mg", 0.0255, 0.6227, 0.5638], ["O", 0.0383, 0.2018, 0.208], ["O", 0.2253, 0.221, 0.3703], ["Mg", 0.6248, 0.3312, 0.6725], ["Sc", 0.6824, 0.0262, 0.0382], ["Sc", 0.7973, 0.2513, 0.8977], ["Sc", 0.2095, 0.1944, 0.1668], ["Sc", 0.0339, 0.3792, 0.7774], ["Sc", 0.7934, 0.5771, 0.7452], ["O", 0.9929, 0.5089, 0.1969], ["O", 0.1971, 0.5503, 0.5733]]}, "structure_after_r2scan": {"lattice_angstrom": [[10.795, -0.168, -0.05], [-0.168, 11.092, -0.334], [-0.05, -0.334, 11.154]], "sites_fractional": [["Sc", 0.472, 0.9341, 0.5226], ["Mg", 0.3654, 0.1864, 0.4791], ["Sc", 0.652, 0.1516, 0.3582], ["O", 0.8909, 0.9173, 0.8857], ["Sc", 0.0309, 0.1134, 0.6523], ["O", 0.6128, 0.9882, 0.6343], ["Mg", 0.6377, 0.4151, 0.4209], ["Sc", 0.4534, 0.2992, 0.9506], ["O", 0.6946, 0.1995, 0.7421], ["O", 0.2368, 0.8274, 0.0063], ["O", 0.5829, 0.7839, 0.4967], ["Sc", 0.5349, 0.0874, 0.7826], ["O", 0.9165, 0.1848, 0.5338], ["O", 0.6909, 0.4826, 0.6247], ["O", 0.7454, 0.0109, 0.4197], ["O", 0.9599, 0.6922, 0.8395], ["Sc", 0.2678, 0.7089, 0.6688], ["O", 0.6795, 0.2623, 0.5111], ["Mg", 0.5177, 0.7979, 0.8433], ["Sc", 0.8701, 0.3652, 0.5184], ["Mg", 0.3684, 0.5307, 0.4835], ["Sc", 0.9282, 0.3407, 0.2386], ["O", 0.3665, 0.36, 0.5464], ["O", 0.1039, 0.7871, 0.6243], ["Sc", 0.7569, 0.1049, 0.596], ["O", 0.1203, 0.0048, 0.7798], ["O", 0.3756, 0.0846, 0.6284], ["Sc", 0.3603, 0.4741, 0.7573], ["Sc", 0.0478, 0.1366, 0.3864], ["O", 0.4842, 0.8307, 0.2519], ["O", 0.4172, 0.4852, 0.9296], ["O", 0.8499, 0.7174, 0.6156], ["O", 0.4962, 0.7302, 0.9986], ["O", 0.345, 0.8637, 0.7683], ["O", 0.8481, 0.426, 0.8446], ["Sc", 0.4267, 0.4287, 0.2316], ["O", 0.7725, 0.8958, 0.1154], ["Sc", 0.1329, 0.8454, 0.4254], ["O", 0.0156, 0.3432, 0.406], ["Sc", 0.9859, 0.0697, 0.9239], ["Sc", 0.861, 0.617, 0.3049], ["O", 0.711, 0.6128, 0.1922], ["O", 0.6474, 0.7003, 0.759], ["O", 0.3088, 0.3215, 0.0986], ["O", 0.0037, 0.7555, 0.0817], ["Sc", 0.8891, 0.5083, 0.019], ["Sc", 0.2396, 0.4504, 0.9915], ["O", 0.2694, 0.4833, 0.3304], ["O", 0.0209, 0.9563, 0.3003], ["O", 0.5349, 0.5539, 0.4163], ["O", 0.9613, 0.4745, 0.6411], ["Sc", 0.5842, 0.5821, 0.0435], ["Sc", 0.1818, 0.3739, 0.4893], ["O", 0.7829, 0.7743, 0.3631], ["O", 0.2864, 0.0189, 0.1891], ["O", 0.1401, 0.2623, 0.6312], ["O", 0.5799, 0.9612, 0.89], ["O", 0.5443, 0.3092, 0.2998], ["O", 0.0321, 0.6781, 0.3927], ["O", 0.8357, 0.1301, 0.0036], ["Sc", 0.2632, 0.976, 0.9045], ["Sc", 0.4548, 0.9977, 0.236], ["O", 0.8164, 0.3592, 0.0747], ["O", 0.4626, 0.6007, 0.1906], ["Sc", 0.957, 0.8377, 0.7279], ["Sc", 0.1212, 0.6777, 0.9457], ["Sc", 0.3657, 0.7365, 0.1223], ["O", 0.211, 0.7825, 0.2633], ["O", 0.5997, 0.0918, 0.1749], ["O", 0.4683, 0.3121, 0.7671], ["O", 0.5512, 0.4023, 0.0878], ["O", 0.4785, 0.0671, 0.4024], ["O", 0.8096, 0.4706, 0.3878], ["Mg", 0.2996, 0.22, 0.7308], ["Sc", 0.7578, 0.8524, 0.528], ["Sc", 0.5899, 0.6979, 0.3121], ["Sc", 0.8493, 0.7839, 0.9925], ["O", 0.3664, 0.1293, 0.8822], ["O", 0.4236, 0.606, 0.6467], ["O", 0.9652, 0.2118, 0.8117], ["Sc", 0.126, 0.8979, 0.1495], ["O", 0.612, 0.2059, 0.9623], ["O", 0.0606, 0.4871, 0.9463], ["O", 0.2358, 0.612, 0.8143], ["O", 0.8785, 0.9734, 0.6373], ["O", 0.1214, 0.0196, 0.5165], ["Sc", 0.661, 0.2752, 0.1404], ["Mg", 0.2385, 0.9552, 0.6423], ["Mg", 0.835, 0.9209, 0.2798], ["Sc", 0.1478, 0.6013, 0.2613], ["O", 0.785, 0.2372, 0.2769], ["O", 0.1301, 0.0488, 0.0293], ["O", 0.7571, 0.618, 0.9571], ["O", 0.2273, 0.3581, 0.8289], ["O", 0.224, 0.6038, 0.0914], ["O", 0.3077, 0.8401, 0.5147], ["Sc", 0.5963, 0.6349, 0.5991], ["Mg", 0.0228, 0.6244, 0.562], ["O", 0.038, 0.2023, 0.2093], ["O", 0.2246, 0.2083, 0.3675], ["Mg", 0.6095, 0.3308, 0.6645], ["Sc", 0.6904, 0.0206, 0.0246], ["Sc", 0.7904, 0.2607, 0.8943], ["Sc", 0.2105, 0.1798, 0.1721], ["Sc", 0.0377, 0.3849, 0.7806], ["Sc", 0.8033, 0.5883, 0.7621], ["O", 0.9824, 0.5176, 0.1943], ["O", 0.1975, 0.5529, 0.5588]]}, "run_times": ["r²SCAN and HSE06 on the channel's crystal in our DFT code (4 atoms): 11 s on 16 vCPUs (Intel Xeon).", "melt and quench of the insulator on the channel with PET-MAD, 10 runs (297 atoms): 1,255 to 1,666 s each on 16 vCPUs (AMD EPYC, Intel Xeon).", "r²SCAN relaxation of the stack in our DFT code, 10 runs (387 atoms): 431 to 1,606 s each on 16 vCPUs (Intel Xeon).", "melt, quench and vibrations of the glass with PET-MAD, on its energy's gradient, 6 runs (108 atoms): 2,770 to 3,437 s each on 4 vCPUs (AMD EPYC).", "r²SCAN relaxation of the glass in our DFT code, 6 runs (108 atoms): 99 to 221 s each on 16 vCPUs (AMD EPYC, Intel Xeon).", "levels of the glass in our DFT code, once with HSE06 and twice with dielectric-dependent PBE0, 6 runs (108 atoms): 236 to 612 s each on 16 vCPUs (AMD EPYC, Intel Xeon)."]}